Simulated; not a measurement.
{"formula": "ScCoSi3", "space_group": "Cmmm", "property": "optical response and colour of a metal", "method": {"name": "r²SCAN", "program": "dft", "known_error": "In our tests on 21 metals, its reflectance near 633 nm missed the measured one by 4 percentage points in the median, but by 19 to 28 in copper, TiN and AuAl₂, and in an earlier test by 38 in VN."}, "notes": ["The spectrum is that of independent particles, without local fields or spin–orbit coupling. The free electrons' damping isn't calculated, but taken as 0.1 eV. The transitions between bands are smeared by 0.1 eV, and their lifetimes, which would smooth peaks and dips, are left out.", "A reflectance is a flat surface's at normal incidence, and the colour is that of its mirror reflection in daylight. They and ε are means over polarisations. The film is free-standing and has that mean ε, and the sunlight is AM1.5G. The sphere is far smaller than the wavelength, and a value for a range is a mean over photon energy.", "The lowest plasmon is taken as the first energy at which ε₁ rises through zero with an ε₂ under 2, or under 5 if that zero is sharp. The strongest peak of energy loss can lie far higher. Over 8 eV ε₁ often grazes zero, so the plasmon can be many eV wide, and another zero could have counted. Its energy hasn't been tested against measurement.", "The remaining notes are on the crystal's structure and ground state.", "r²SCAN puts the magnetic metals Cr, Fe and Co too low in energy beside many of their compounds, so one that has been made can seem unstable, most of all where that element is among its competing phases."], "values": {"unscreened_plasma_energy_of_free_electrons_eV": 3.83, "least_unscreened_plasma_energy_over_polarisations_eV": 2.39, "polarisation_of_plasmon_and_onset": "along a", "lowest_plasmon_eV": 18.4, "interband_onset_eV": null, "reflectance_percent": {"450 nm": 46, "550 nm": 46, "633 nm": 44, "650 nm": 44}, "permittivity_at_633_nm": {"ε1": 10, "ε2": 14}, "interband_ε2": {"0.5 eV": 50, "0.75 eV": 25, "1 eV": 15, "1.25 eV": 13, "1.5 eV": 11, "2 eV": 14, "3 eV": 17, "5 eV": 13}, "colour_CIELAB": {"L*": 73, "a*": -1, "b*": -1, "C*": 2}, "sunlight_absorbed_by_an_opaque_piece_percent": 51, "daylight_through_a_10_nm_film_percent": 26, "width_of_hyperbolic_range_eV": 0.0, "absorption_of_a_small_sphere_in_water_um2_per_um3": {"400 to 700 nm": 11, "700 to 1350 nm": 7.4}, "mean_interband_ε2_from_800_to_2500_nm": 20}, "structure": {"cell": {"a": 3.82, "b": 20.688, "c": 3.808}, "sites": [["Sc", "4i", 0, 0.1687, 0], ["Co", "4j", 0, 0.3886, 0.5], ["Si", "4i", 0, 0.443, 0], ["Si", "4j", 0, 0.0572, 0.5], ["Si", "4j", 0, 0.2839, 0.5]], "relaxed_in": "r²SCAN", "starting_structure": "a calculated one, made by putting other elements into a structure from the Materials Project or the Crystallography Open Database and relaxing it with the learned potential PET-OMat"}, "ground_state": {"method": "r²SCAN", "program": "dft", "energy_above_hull_meV_per_atom": 19, "magnetic_order": "none"}, "notes_on_the_results": {"notes": ["The free electrons' plasma energy is 3.83 eV (4.5 along a, 2.4 along b and 4.3 along c). The plasmon is given for light polarised along a, where the crystal conducts best. That polarisation's ε₁ first rises through zero at 1.34 eV, but with an ε₂ of 13 that is too damped to count as a plasmon. The lowest zero that is sharp, or has little loss, is the plasmon at 18.40 eV.", "Up to 8 eV, the mean ε₂ of the transitions between bands has a local peak of 18 at 2.4 eV. For light polarised along a, the ε₂ of the transitions between bands is already over 1 at 0.3 eV, the lowest energy that is looked at, so no onset is given. A clear window, in which it stays under 1 just above the plasmon, is looked for only where the plasmon lies under 5 eV.", "At 633 nm, depending on the polarisation, it reflects 46% along a, 41% along b and 46% along c, a contrast of 6 points by the unrounded values.", "Between 0.5 and 5 eV, a small sphere of it in water absorbs with its most prominent peak at 1.35 eV, where its cross-section for each volume is 9.1 μm² per μm³ and ε is 0.23 + 13i for the polarisation that absorbs most. By 5 eV that cross-section has risen further, to 39. The sphere's plasmon needs ε₁ near −3.5 and a small ε₂.", "From 4.87 eV to 5.28 eV, ε₁ is negative for one polarisation and positive for another, and that is the widest of several such stretches. But to count as hyperbolic it has to be larger in size than ε₂ in both, and no such range is 0.05 eV wide. Within that stretch it comes nearest at 5.00 eV, where ε is −0.92 + 12i along a, 0.88 + 13i along b and 0.95 + 12i along c."]}, "run_times": {"this_property": ["r²SCAN single point with independent-particle optics (10 atoms, 480 k-points, 109 bands, k·p interpolation between the k-points): 2.2 min on 4 vCPUs (AMD EPYC)."]}}